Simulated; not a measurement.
{"formula": "C14H10CoN6O4", "space_group": "Cc", "property": "altermagnetism and spin splitting", "method": {"name": "r²SCAN+rVV10", "program": "dft", "known_error": "Its classing of a given order agreed with a second analysis for all 137 antiferromagnets in our tests, and r²SCAN overstated the largest splitting by 40% in the one metal that we set against photoemission (Yang et al., arXiv:2405.12575)."}, "notes": ["These values belong to the calculated collinear order, which may well not be the real one, and another order would have others.", "The remaining notes are on the crystal's structure and ground state.", "Without a U, the gap in r²SCAN+rVV10 of a compound with moments on an open d shell can be several times too narrow.", "r²SCAN+rVV10 can choose the wrong magnetic order, or give one to a crystal that really has none."], "caution": "Some of these results are doubtful; see the notes after them.", "values": {"is_altermagnet": true, "largest_spin_moment_within_a_sphere_μB": 2.57, "wave_type": "d", "mean_splitting_in_the_top_1_eV_of_filled_states_eV": 0.003, "mean_splitting_in_the_bottom_1_eV_of_empty_states_eV": 0.01, "largest_splitting_in_those_filled_states_eV": 0.014, "is_clearly_below_other_sorts_of_order": false, "best_other_order_less_best_altermagnet_meV_per_magnetic_atom": 0.0}, "structure": {"cell": {"a": 14.341, "b": 12.192, "c": 9.085, "beta": 108.8}, "sites": [["Co", "4a", -0.0012, 0.1268, -0.0009], ["C", "4a", 0.0039, 0.3981, 0.1941], ["C", "4a", 0.0419, 0.0397, 0.3075], ["C", "4a", 0.0841, 0.2451, 0.6833], ["C", "4a", 0.1245, 0.2972, 0.5836], ["C", "4a", 0.1321, 0.2595, 0.8426], ["C", "4a", 0.2095, 0.3633, 0.6383], ["C", "4a", 0.218, 0.3237, 0.8963], ["C", "4a", 0.2581, 0.3778, 0.7951], ["C", "4a", 0.3194, 0.014, 0.0887], ["C", "4a", 0.3309, 0.0905, 0.5336], ["C", "4a", 0.4021, 0.0579, 0.197], ["C", "4a", 0.4207, 0.1476, 0.5852], ["C", "4a", 0.4483, 0.4814, 0.2056], ["C", "4a", 0.4925, -0.0009, 0.7492], ["O", "4a", 0.0772, 0.0096, 0.4454], ["O", "4a", 0.0757, 0.1136, 0.241], ["O", "4a", 0.4116, 0.4886, 0.5678], ["O", "4a", 0.4152, 0.4057, 0.2701], ["N", "4a", 0.1111, 0.2227, 0.9713], ["N", "4a", 0.1781, 0.2589, 0.0962], ["N", "4a", 0.2424, 0.3191, 0.054], ["N", "4a", 0.27, 0.1593, 0.4276], ["N", "4a", 0.3159, 0.2512, 0.4139], ["N", "4a", 0.4066, 0.2461, 0.5081], ["H", "4a", 0.0176, 0.1969, 0.6397], ["H", "4a", 0.0547, 0.4605, 0.8346], ["H", "4a", 0.0736, 0.3549, 0.2306], ["H", "4a", 0.0893, 0.2876, 0.4597], ["H", "4a", 0.1978, 0.1479, 0.3577], ["H", "4a", 0.238, 0.403, 0.5549], ["H", "4a", 0.2495, 0.0565, 0.0497], ["H", "4a", 0.3023, 0.3519, 0.1392], ["H", "4a", 0.3222, 0.4296, 0.8391], ["H", "4a", 0.3978, 0.1391, 0.2429]], "relaxed_in": "r²SCAN+rVV10", "starting_structure": "a measured one from the Crystallography Open Database"}, "ground_state": {"method": "r²SCAN+rVV10", "program": "dft", "energy_above_hull_meV_per_atom": 239, "magnetic_order": "antiferromagnetic"}, "notes_on_the_results": {"notes": ["In the calculated order, spins are opposed in all of the Co–Co pairs at 5.49 Å and in all at 7.75 Å. The real crystal's pattern can be another.", "It is an altermagnet, of d-wave type. No translation or inversion takes one spin's atoms to the other's, but a glide reflection does. So the two spins' bands are split, with a sign that changes across two surfaces through Γ. Of the orders that were searched, the best that isn't an altermagnet lies within 0.5 meV per Co of it, which is too close to rank. That compares the best order of each sort on the structure and k-points of the search's rougher runs, and so leaves out what each gains by relaxing. An order that alternates from cell to cell is no altermagnet. For each of the 5 distinct ways to double the cell, the one that is most like this order was also run, with no atom moved from this order's own relaxed structure. The lowest of those, which alternates across the (110) planes, lies within 0.5 meV per Co of it, which is too close to rank. The energy that is given for the best other order counts the lowest of the doubled cells too.", "The splittings leave out spin–orbit coupling, and are between each band and the same band of the other spin at its k-point. A mean splitting is over a mesh of 251 k-points that is skewed to keep off the planes where symmetry allows no splitting. The largest splitting found in the top 1 eV of the filled states is 0.014 eV, between −0.03 and −0.02 eV from the valence top, at the zone-boundary point k = (0.5, 0.5, −0.5). Bands are paired in order of energy, which understates a splitting where they cross. Here k is in the reciprocal axes of the conventional cell."]}, "run_times": {"this_property": ["r²SCAN+rVV10 single point with band energies (70 atoms, 48 k-points, bands at 125 k-points, spin-polarised): 5.4 min on 16 vCPUs (AMD EPYC).", "r²SCAN+rVV10 single point, 6 runs (spin-polarised): from 70 s to 93 s (both of those: 140 atoms, 16 k-points) on 16 vCPUs (AMD EPYC), summing to 8.4 min.", "Together these used 3.7 vCPU-hours."]}}